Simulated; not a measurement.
{"material": "amorphous Al₀.₆B₀.₄O₁.₀₉N₀.₂₇ on 4H-SiC", "family": "amorphous insulators on GaN and silicon carbide", "design": {"channel": "4H-SiC", "host": "Al", "guest": "B", "share": 0.4, "nitrogen": 0.2}, "what": "one cell of amorphous Al₀.₆B₀.₄O₁.₀₉N₀.₂₇", "formula": "Al33B22N15O60", "method": "Quenched from the melt with the learned potential PET-MAD, which also gave the vibrations, and relaxed with its cell in r²SCAN (our DFT code). The gap with vibrations is from one snapshot, so its difference from the gap at rest is noisy. A gap is at Γ. It passes over one filled level for every 20 anions, and up to as many empty ones that are spread over fewer than ten atoms. The optical permittivity is from r²SCAN in VASP.", "check_against_measurements": {"summary": "Barriers for holes were compared with 18 photoemission values from three groups, mostly of simple oxides on GaN. A change of insulator within one group's values was 0.63 eV off, against 1.03 eV for predicting no change, but among the metal oxides alone it was hardly better than predicting no change. Barriers for electrons failed the same check (1.6 eV off, no better than no change), and oxynitrides, the interface's own dipole and the other properties are unchecked.", "properties": {"barrier for holes": {"bar": "missed, with an error in a change of 0.63 eV, where 0.5 was allowed and predicting no change gives 1.03", "least_change_taken_as_resolved": "0.65 eV"}}, "failed": {"barrier for electrons": "an error in a change of 1.63 eV, against a bar of 0.50 and 1.60 for predicting no change"}}, "known_limit": "Against 12 measured cases on GaN and SiC, ten of this method's conduction edges were within about 0.8 eV, as often high as low. MgO's was about 3 eV too low, and that of an oxide of Al and Ti 1.5 eV too high. So a change in the barrier for electrons between insulators was no better than predicting none.", "caveats": ["By our own rule, a cell is partly crystallised if its cations' strongest Bragg peak is over half a perfect crystal's. Glassy ones have 0.15 to 0.4 of it, and some lie between.", "The hybrid's gaps of these glasses can miss those of real films by about 2 eV either way. Silica's is 9.9 eV against a measured 8.9 (Afanas'ev and Stesmans, 2000), and MgO's barriers on GaN are 2.3 eV for holes and 0.1 for electrons, against a measured 1.2 and 2.8 (Supardan and colleagues, 2019)."], "quench_ps": 13.8, "partly_crystallised": false, "density_g_cm3": 2.353, "optical_permittivity_zz": 2.537, "gap_ev": {"r2scan": 4.038, "hse06": 4.941, "dielectric_dependent_pbe0": 6.962, "dielectric_dependent_pbe0_with_vibrations": 6.873}, "cations": {"Al": {"anions_around": 4.364, "median_bond_angstrom": 1.816}, "B": {"anions_around": 2.818, "median_bond_angstrom": 1.402}}, "largest_force_left_ev_angstrom": 1.528, "structure_from_learned_potential": {"lattice_angstrom": [[11.93, 0.0, 0.0], [0.0, 11.93, 0.0], [0.0, 0.0, 11.93]], "sites_fractional": [["O", 0.6026, 0.8422, 0.0283], ["O", 0.9074, 0.5819, 0.1002], ["Al", 0.9599, 0.5054, 0.215], ["O", 0.7374, 0.692, 0.7726], ["O", 0.021, 0.0758, 0.929], ["Al", 0.4826, 0.6409, 0.2556], ["O", 0.1508, 0.1062, 0.5689], ["O", 0.0989, 0.6777, 0.7317], ["O", 0.2269, 0.2914, 0.2411], ["Al", 0.8543, 0.1969, 0.7077], ["O", 0.2412, 0.7261, 0.9564], ["Al", 0.327, 0.3285, 0.3339], ["O", 0.9155, 0.2643, 0.8261], ["Al", 0.8253, 0.95, 0.7179], ["O", 0.3368, 0.6105, 0.8332], ["Al", 0.5737, 0.1456, 0.0526], ["O", 0.7832, 0.8934, 0.5935], ["B", 0.1577, 0.6658, 0.4541], ["Al", 0.7224, 0.5709, 0.2455], ["O", 0.2684, 0.6643, 0.4769], ["Al", 0.6736, 0.5647, 0.8515], ["Al", 0.3773, 0.5045, 0.7468], ["Al", 0.8044, 0.074, 0.1649], ["Al", 0.0343, 0.3553, 0.8528], ["O", 0.2491, 0.8704, 0.2376], ["O", 0.8368, 0.99, 0.289], ["Al", 0.6631, 0.9635, 0.9647], ["O", 0.7501, 0.9218, 0.8512], ["O", 0.5923, 0.0862, 0.9147], ["B", 0.8605, 0.639, 0.0103], ["Al", 0.2238, 0.0208, 0.6746], ["O", 0.0301, 0.2223, 0.1197], ["O", 0.8082, 0.8049, 0.372], ["O", 0.9789, 0.9459, 0.4543], ["O", 0.4857, 0.5945, 0.4019], ["N", 0.0811, 0.5763, 0.5108], ["O", 0.2814, 0.4446, 0.4148], ["N", 0.2263, 0.1154, 0.0627], ["Al", 0.1236, 0.5517, 0.6704], ["Al", 0.1238, 0.788, 0.2476], ["B", 0.3347, 0.1051, 0.0749], ["B", 0.5899, 0.5799, 0.4517], ["O", 0.9527, 0.1412, 0.4781], ["B", 0.5433, 0.5592, 0.6439], ["B", 0.6278, 0.1261, 0.8015], ["B", 0.9703, 0.6235, 0.5356], ["Al", 0.0396, 0.7973, 0.6863], ["N", 0.6196, 0.6042, 0.5662], ["O", 0.7685, 0.3384, 0.9432], ["O", 0.8407, 0.1557, 0.9827], ["N", 0.8713, 0.5537, 0.5584], ["O", 0.6015, 0.4446, 0.9326], ["N", 0.4373, 0.7727, 0.9235], ["O", 0.7626, 0.4883, 0.7375], ["Al", 0.1529, 0.1819, 0.1861], ["B", 0.3486, 0.8328, 0.2282], ["O", 0.5473, 0.5552, 0.7575], ["O", 0.0896, 0.3159, 0.4608], ["O", 0.0285, 0.447, 0.7272], ["O", 0.5981, 0.648, 0.9712], ["B", 0.202, 0.7007, 0.0501], ["N", 0.5559, 0.0938, 0.7149], ["B", 0.5343, 0.9961, 0.3367], ["N", 0.7342, 0.1824, 0.7995], ["B", 0.6623, 0.3499, 0.1612], ["Al", 0.336, 0.5409, 0.5152], ["B", 0.8044, 0.876, 0.2871], ["N", 0.4639, 0.0659, 0.3774], ["B", 0.2624, 0.3243, 0.84], ["B", 0.928, 0.0786, 0.9867], ["N", 0.6101, 0.2892, 0.0673], ["Al", 0.958, 0.0636, 0.3509], ["O", 0.1092, 0.7315, 0.3783], ["O", 0.225, 0.0549, 0.8117], ["O", 0.4594, 0.2681, 0.3303], ["O", 0.0051, 0.8465, 0.1974], ["O", 0.3542, 0.3729, 0.8159], ["O", 0.1024, 0.1112, 0.3164], ["N", 0.4473, 0.7868, 0.2183], ["O", 0.4397, 0.0985, 0.0896], ["B", 0.3502, 0.7016, 0.8972], ["N", 0.8728, 0.1923, 0.2468], ["Al", 0.1594, 0.124, 0.917], ["Al", 0.164, 0.1794, 0.4406], ["Al", 0.8748, 0.8478, 0.4927], ["Al", 0.8613, 0.4427, 0.0203], ["O", 0.6944, 0.2925, 0.2555], ["N", 0.6885, 0.4668, 0.1403], ["N", 0.8714, 0.7527, 0.9874], ["O", 0.4476, 0.5042, 0.607], ["O", 0.77, 0.8432, 0.1804], ["Al", 0.6072, 0.8237, 0.1842], ["B", 0.4621, 0.0536, 0.6778], ["O", 0.799, 0.5622, 0.9462], ["Al", 0.8133, 0.4895, 0.4261], ["O", 0.2577, 0.5025, 0.6477], ["O", 0.9132, 0.0651, 0.6798], ["Al", 0.9023, 0.8479, 0.0996], ["O", 0.3691, 0.0149, 0.6389], ["N", 0.8404, 0.3455, 0.3931], ["O", 0.8858, 0.3079, 0.6157], ["Al", 0.5673, 0.5292, 0.0604], ["B", 0.6552, 0.3536, 0.9757], ["O", 0.1599, 0.6816, 0.1448], ["Al", 0.8879, 0.443, 0.6776], ["O", 0.9238, 0.8441, 0.7635], ["O", 0.896, 0.9971, 0.0679], ["B", 0.5389, 0.7523, 0.9678], ["O", 0.4557, 0.5453, 0.151], ["O", 0.1071, 0.9223, 0.6476], ["B", 0.4182, 0.173, 0.3811], ["O", 0.0806, 0.4884, 0.2829], ["Al", 0.9438, 0.284, 0.4813], ["B", 0.941, 0.2635, 0.172], ["B", 0.8117, 0.2317, 0.892], ["O", 0.6288, 0.6804, 0.2249], ["Al", 0.1288, 0.4514, 0.4099], ["O", 0.6741, 0.5329, 0.387], ["O", 0.3094, 0.2011, 0.4286], ["Al", 0.0192, 0.0315, 0.5722], ["Al", 0.8212, 0.7845, 0.8512], ["O", 0.6056, 0.9279, 0.2934], ["O", 0.9906, 0.4337, 0.9596], ["O", 0.9055, 0.3746, 0.1557], ["B", 0.7988, 0.2799, 0.3034], ["O", 0.6742, 0.0441, 0.0999], ["N", 0.1662, 0.277, 0.8654], ["O", 0.8582, 0.5641, 0.3056], ["O", 0.9602, 0.7385, 0.5582], ["Al", 0.7492, 0.6116, 0.6476]]}, "structure_after_r2scan": {"lattice_angstrom": [[11.595, -0.656, 0.3], [-0.656, 11.876, -0.355], [0.3, -0.355, 11.833]], "sites_fractional": [["O", 0.5864, 0.8186, 0.0263], ["O", 0.8625, 0.6074, 0.1268], ["Al", 0.9889, 0.5283, 0.215], ["O", 0.7302, 0.6819, 0.7939], ["O", 0.0155, 0.0758, 0.912], ["Al", 0.4821, 0.6269, 0.2792], ["O", 0.1598, 0.1413, 0.5436], ["O", 0.1193, 0.7222, 0.7215], ["O", 0.2394, 0.2903, 0.2643], ["Al", 0.8678, 0.207, 0.7223], ["O", 0.1888, 0.6394, 0.9506], ["Al", 0.3623, 0.3875, 0.2862], ["O", 0.9199, 0.2889, 0.847], ["Al", 0.8317, 0.9562, 0.7271], ["O", 0.3249, 0.5289, 0.8681], ["Al", 0.5493, 0.1222, 0.1208], ["O", 0.7878, 0.8875, 0.6029], ["B", 0.1829, 0.6802, 0.4433], ["Al", 0.7491, 0.5816, 0.2453], ["O", 0.2963, 0.6802, 0.4618], ["Al", 0.6593, 0.54, 0.8625], ["Al", 0.367, 0.473, 0.7357], ["Al", 0.8033, 0.0809, 0.1632], ["Al", 0.0438, 0.3987, 0.8725], ["O", 0.2525, 0.8251, 0.1661], ["O", 0.8306, 0.9966, 0.2907], ["Al", 0.6445, 0.9529, 0.9671], ["O", 0.7529, 0.9192, 0.8627], ["O", 0.5817, 0.0631, 0.9162], ["B", 0.8418, 0.6473, 0.0198], ["Al", 0.2339, 0.0731, 0.6447], ["O", 0.0406, 0.2567, 0.1162], ["O", 0.7996, 0.8086, 0.3708], ["O", 0.986, 0.9518, 0.4493], ["O", 0.5019, 0.6058, 0.4249], ["N", 0.0972, 0.5943, 0.5075], ["O", 0.3004, 0.4645, 0.4054], ["N", 0.2187, 0.1339, 0.0462], ["Al", 0.1371, 0.5883, 0.6733], ["Al", 0.1171, 0.7796, 0.2319], ["B", 0.3172, 0.0914, 0.0565], ["B", 0.6084, 0.5848, 0.4656], ["O", 0.9404, 0.1429, 0.4764], ["B", 0.5453, 0.5345, 0.6467], ["B", 0.6294, 0.1097, 0.8146], ["B", 0.9851, 0.636, 0.5365], ["Al", 0.0515, 0.8281, 0.6784], ["N", 0.6322, 0.5973, 0.5822], ["O", 0.7618, 0.3291, 0.9691], ["O", 0.8449, 0.1565, 0.9968], ["N", 0.8839, 0.5597, 0.5723], ["O", 0.5872, 0.4125, 0.9526], ["N", 0.3982, 0.7211, 0.9549], ["O", 0.7614, 0.4802, 0.7465], ["Al", 0.1507, 0.1983, 0.1772], ["B", 0.3477, 0.7862, 0.1826], ["O", 0.5383, 0.5204, 0.7614], ["O", 0.0998, 0.3254, 0.4537], ["O", 0.0358, 0.4835, 0.7446], ["O", 0.5677, 0.6162, 0.9899], ["B", 0.1166, 0.6206, 0.0325], ["N", 0.5688, 0.0876, 0.714], ["B", 0.543, 0.0046, 0.301], ["N", 0.7433, 0.1724, 0.8155], ["B", 0.6522, 0.3394, 0.1843], ["Al", 0.3594, 0.5634, 0.5142], ["B", 0.7958, 0.8796, 0.2891], ["N", 0.508, 0.1032, 0.2825], ["B", 0.2416, 0.2757, 0.7889], ["B", 0.9266, 0.0804, 0.9851], ["N", 0.5924, 0.2687, 0.0942], ["Al", 0.9622, 0.0591, 0.3523], ["O", 0.1393, 0.7395, 0.3645], ["O", 0.2329, 0.1472, 0.7813], ["O", 0.4632, 0.298, 0.3115], ["O", 0.0097, 0.8562, 0.1997], ["O", 0.3256, 0.3278, 0.7244], ["O", 0.0991, 0.1188, 0.2985], ["N", 0.4421, 0.7482, 0.2132], ["O", 0.4125, 0.056, 0.0758], ["B", 0.3202, 0.6302, 0.9213], ["N", 0.8695, 0.2087, 0.2415], ["Al", 0.1455, 0.163, 0.9141], ["Al", 0.194, 0.2052, 0.4044], ["Al", 0.8768, 0.8462, 0.4925], ["Al", 0.8407, 0.4546, 0.045], ["O", 0.6896, 0.2943, 0.2775], ["N", 0.6864, 0.4559, 0.156], ["N", 0.8787, 0.7555, 0.9866], ["O", 0.4496, 0.4821, 0.5945], ["O", 0.7652, 0.8403, 0.1797], ["Al", 0.6042, 0.8023, 0.1802], ["B", 0.47, 0.0621, 0.6697], ["O", 0.7822, 0.5577, 0.9587], ["Al", 0.824, 0.4954, 0.4335], ["O", 0.2746, 0.5492, 0.65], ["O", 0.9242, 0.0785, 0.6845], ["Al", 0.9079, 0.8572, 0.1016], ["O", 0.3741, 0.0375, 0.6185], ["N", 0.8436, 0.3496, 0.4083], ["O", 0.9026, 0.3136, 0.6268], ["Al", 0.5602, 0.5024, 0.0853], ["B", 0.641, 0.3299, 0.9988], ["O", 0.0817, 0.6429, 0.1389], ["Al", 0.8965, 0.4514, 0.6867], ["O", 0.9294, 0.8556, 0.764], ["O", 0.9035, 0.0039, 0.0725], ["B", 0.5092, 0.7156, 0.9833], ["O", 0.442, 0.4957, 0.1981], ["O", 0.1155, 0.9621, 0.6414], ["B", 0.4317, 0.1884, 0.3366], ["O", 0.1035, 0.4863, 0.2772], ["Al", 0.9489, 0.2874, 0.4828], ["B", 0.9437, 0.2856, 0.1716], ["B", 0.8134, 0.2324, 0.9089], ["O", 0.6287, 0.6624, 0.2236], ["Al", 0.1446, 0.461, 0.4059], ["O", 0.6904, 0.545, 0.3915], ["O", 0.3333, 0.1557, 0.3965], ["Al", 0.0237, 0.0554, 0.5635], ["Al", 0.8234, 0.7898, 0.8572], ["O", 0.5897, 0.9127, 0.2973], ["O", 0.9949, 0.4884, 0.9851], ["O", 0.9089, 0.3951, 0.1624], ["B", 0.7985, 0.2857, 0.3129], ["O", 0.6654, 0.0305, 0.1074], ["N", 0.1583, 0.3091, 0.8712], ["O", 0.8867, 0.5744, 0.3199], ["O", 0.9737, 0.7529, 0.5493], ["Al", 0.7577, 0.6059, 0.6657]]}, "run_times": ["r²SCAN and HSE06 on the channel's crystal in our DFT code (8 atoms): 8 s on 16 vCPUs (Intel Xeon).", "melt, quench and vibrations of the glass with PET-MAD, 6 runs (130 atoms): 1,960 to 3,435 s each on 4 vCPUs (AMD EPYC).", "r²SCAN relaxation of the glass in our DFT code, 6 runs (130 atoms): 309 to 910 s each on 16 vCPUs (Intel Xeon).", "levels of the glass in our DFT code, once with HSE06 and twice with dielectric-dependent PBE0, 6 runs (130 atoms): 255 to 357 s each on 16 vCPUs (Intel Xeon).", "melt and quench of the insulator on the channel with PET-MAD, 10 runs (302 atoms): 657 to 2,088 s each on 16 vCPUs (AMD EPYC, Intel Xeon).", "r²SCAN relaxation of the stack in our DFT code, 10 runs (398 atoms): 173 to 529 s each on 16 vCPUs (Intel Xeon)."]}